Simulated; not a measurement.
{"formula": "InPS4", "space_group": "I-4", "property": "relaxed structure and ground state", "method": {"name": "HSEsol", "program": "dft", "in_general": "The crystal is relaxed with density functional theory in a plane-wave PAW code, using HSEsol, a hybrid of PBEsol with a quarter of exact exchange at short range, with spin. DFT starts from a learned potential's guess (PET-MAD or PET-OMat) where that lies near the starting structure, and from the starting structure too where the guess goes far. A few collinear magnetic orders are tried wherever a moment survives, and the relaxation keeps the starting symmetry unless such an order lowers it. All this is at 0 K, for perfectly ordered crystals, without zero-point energy, spin–orbit coupling, a Hubbard U or long-range dispersion forces. Here r²SCAN relaxes each crystal first and searches its magnetic orders. HSEsol then relaxes it again on a coarser k-mesh, and its energy is corrected to the usual mesh by the change that r²SCAN shows between the two. In HSE06, where we tested it, that leaves an error of about 2 meV per atom in an insulator, and up to 20 in a metal. Where both functionals give a crystal no moments and a gap of over 0.15 eV, and r²SCAN shows that the coarser mesh displaces its structure, that is corrected in the same way.", "caveats": ["HSEsol keeps HSE06's screening length, which HSE06's authors chose partly by its agreement with 13 solids' measured band gaps, and this crystal may have been among them."]}, "structure": {"cell": {"a": 5.678, "c": 8.938}, "sites": [["In", "2a", 0, 0, 0], ["P", "2c", 0, 0.5, 0.25], ["S", "8g", 0.1951, 0.2657, 0.37]], "relaxed_in": "HSEsol", "starting_structure": "a measured one from the Crystallography Open Database", "before_relaxation": {"space_group": "I-4", "cell": {"a": 5.623, "c": 9.058}, "sites": [["In", "2a", 0, 0, 0], ["P", "2c", 0, 0.5, 0.25], ["S", "8g", 0.1943, 0.2611, 0.3698]]}}, "values": {"volume_Å3_per_atom": 24.01, "density_g_per_cm3": 3.16, "formation_energy_eV_per_atom": -0.465, "band_gap_eV": 3.5, "least_direct_gap_eV": 3.63, "magnetic_order": "none"}, "measured": ["Measured at an unlisted temperature: a = 5.623 Å and c = 9.058 Å (Diehl and Carpentier, Acta Crystallographica B 34, 1097, 1978; COD 2106498). The relaxed volume is 0.6% larger. In the measured cell, the relaxed fractional coordinates put every atom within 0.03 Å of its measured place."], "notes_on_the_results": {"notes": ["Relaxed InPS₄: space group I-4, 6 atoms in the primitive cell, 24.01 Å³ per atom, 3.16 g/cm³", "Neighbours: In has 4 S at 2.47 Å [InS₄ tetrahedron, angles 103 to 124°]. P has 4 S at 2.04 Å. S has 1 P at 2.04 Å and 1 In at 2.47 Å (P–S–In 106°).", "Formation energy: −0.465 eV per atom, from tetragonal In (space group I4/mmm), black P (space group Cmce; measured enthalpies start from red P or else from white P, which lies higher) and orthorhombic S₈ (space group Fddd).", "Magnetism: no moments.", "r²SCAN had relaxed the crystal to 24.97 Å³ per atom.", "Band gap (HSEsol): 3.50 eV, indirect, from the zone-boundary point k = (0.5, 0.5, 0) to Γ. The least direct gap is 3.63 eV, at the zone-boundary point k = (0.5, 0.5, 0). On this structure r²SCAN's gap is 2.93 eV, from the zone-boundary point k = (0.5, 0.5, 0) to the zone-boundary point k = (0, 0, 1), and its least direct gap is 3.03 eV. Here k is in the reciprocal axes of the conventional cell."]}, "run_times": {"this_calculation": ["r²SCAN single point, 4 runs (6 atoms): from 3 s (32 k-points) to 7 s (300 k-points) on 4 vCPUs (AMD EPYC), summing to 24 s.", "r²SCAN relaxation (6 atoms, 4×4×4 k-mesh, 5 steps): 7 s on 4 vCPUs (AMD EPYC).", "HSEsol relaxation (6 atoms, 32 k-points, 4 steps): 38 s on 16 vCPUs (Intel Xeon).", "r²SCAN single point with band energies, 2 runs (6 atoms, 4×4×4 k-mesh): 5 s (bands at 18 k-points) and 8 s (bands at 79 k-points) on 4 vCPUs (AMD EPYC).", "HSEsol single point with band energies (6 atoms, 4×4×4 k-mesh, bands at 1 k-point): 21 s on 16 vCPUs (Intel Xeon).", "Together these used 19 vCPU-minutes."]}}